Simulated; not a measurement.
{"property": "capture of carriers at a defect's level", "host": "quartz-type GeO₂", "formula": "GeO2", "space_group": "P3_121", "defect": "Y on a site of Ge", "symbol": "Y_Ge", "level": "(0/-1)", "series": ["Capture at the levels of Y_Ge in quartz-type GeO₂", "Capture at the (0/-1) level of Y_Ge in quartz-type GeO₂, alone and with a neighbouring defect", "Capture at the (0/-1) level of defects on a site of Ge in quartz-type GeO₂", "Capture at the (0/-1) level of Y on a cation's site, in several hosts"], "method": "Every value is calculated by DFT, and not measured, in our plane-wave PAW DFT code. Each is under its method's name: the screened hybrid HSE06; DD-r²SCAN, which is r²SCAN with a share of 1/ε∞ = 0.339 of unscreened exact exchange; the middle-range hybrid HISS; or plain r²SCAN, whose gap is too narrow. The cell has 126 sites, on r²SCAN's lattice, with one mean-value k-point and smooth cutoffs centred on 510 eV (HSE06 and HISS) and 540 eV (DD-r²SCAN and r²SCAN). Each charge's start came from a search of many sites, shapes and spins in r²SCAN and HSE06, on an earlier build. HSE06 relaxed those starts. To find two states that a downhill path joins, one charge's structure is then given the other charge and relaxed. Each method relaxed both states at those spins, and followed each along the line through the minima, with closed shells kept unpolarised. Lower electronic states were searched for at both minima's structures, and not at the other points. The points take a looser SCF tolerance than the default, which moved a test's energy by under 0.2 meV. Where the carrier leaves its orbital on the defect, the difference of the two curves is extended as a straight line. Levels have Kumagai and Oba's correction (Phys. Rev. B 89, 195205), and count from that method's own band edges. The ions beyond the cell are added, as a second vibration that a point charge displaces, to the relaxation energies, Huang–Rhys factors, light, barriers and cross-sections. Cross-sections follow Alkauskas, Yan and Van de Walle (Phys. Rev. B 90, 075202), on each method's anharmonic curves. All take HSE06's electron–phonon coupling with the bands within 26 meV of the edge, uncorrected for the cell's charge, and a point charge's Sommerfeld factor at HSE06's harmonic mean mass. That analysis is by our own code. There is no spin–orbit coupling, dispersion term, vibrational entropy or narrowing of the gap by vibrations.", "lab_check": {"result": "This kind missed most of the marks that were set before it was compared with measurements. Only its levels passed. The figures are HSE06's, mostly for Si, Ge and GaN, and no gate oxide or silicon nitride was checked.", "levels": "Passed in HSE06 and DD-r²SCAN, and missed in the other two. 55 of 57 were found, and missed by 0.13 eV on average (10% of the gap), and by up to 0.67. DD-r²SCAN's missed by 0.13, HISS's by 0.18 and r²SCAN's by 0.28. Differences within a host missed by 0.14 eV, which is 90% of their mean size, though those over 0.2 eV had the right sign in 93% of pairs. The only three in oxides (Ga₂O₃ and ZnO) were all about 0.4 eV too shallow (34 to 71% of their depth). HSE06's gaps of GaN and AlN are 8% too narrow, and the other hybrids' 5 to 16% too wide. Oxides' gaps may be further off.", "relaxation_energies": "Missed. 20 were too large by 0.17 eV on average (53% of the measured mean), as an offset and not a factor, and the other hybrids' were larger still. In GaN about 0.07 eV of that comes from how the measured ones are defined. Changes within a host were good to 28%, and those over 0.1 eV had the right sign in 96% of pairs. Ten phonon energies were 37% too low, largely as they leave out the ions beyond the cell.", "light": "Missed. All 16 energies were too low, by 0.45 eV on average (17%; DD-r²SCAN's missed by 12% and HISS's by 11%) and by up to 1.3 in ZnO, though changes over 0.2 eV within a host all had the right sign. Ten widths in GaN were within 11% on average, but their order was unreliable.", "cross_sections": "Missed badly. 30 of 44 got a value. The 16 that release under three times their relaxation energy were off by a median factor of 10, and by up to 10⁵. The other 14 were off by a median factor of about 6,000, and by up to 10¹⁰ or more, nearly all too low, as were all 7 at attractive centres.", "barriers": "Missed. The cross-sections' own had a value for only 11, which missed by 0.02 eV on average, or as much as their size. Of the 16 classical barriers on the curves, 8 were under 0.1 eV, and the rest were 0.12 to 2.3 eV. So a high barrier or a small cross-section here doesn't show that the real capture is slow."}, "known_error": "A random sample, of 69 levels of 25 defects, was repeated in HSE06 in a cell about twice as large, at one k-point. In gaps over 2 eV the levels moved by 0.3% of the gap on average, the relaxation energies by 1.5% of their mean and the barriers by 5% of theirs. In narrower gaps those were 1.3%, 7% and 27%, the last mostly in a few cases. Cross-sections typically moved under twofold, but at worst by over 10⁵ (in Ge). By the later, fuller set of those repeats, about one in nine distances between the minima, and one in seven Huang–Rhys factors, moved by 10% or more. Searching 26 crossings in all coordinates changed their barriers by about 20% of their mean, and lowered 5 by over 0.1 eV. In a small cell, VASP's HSE06 repeated 172 sums of the two relaxation energies to 0.3% of their mean in the wider gaps, and to 0.5% in the narrower. In one more it ended in another electronic state, and was 55% higher. A barrier that rests on an extended curve is rough. Searching 61 defects again, with three times the random moves, found a lower state at 7 of their 183 stable charges (4%).", "definitions": "Q is the mass-weighted distance along the straight line from the higher charge's minimum (x = 0) to the lower's (x = 1). A charge's relaxation energy is its energy at the other's structure above its own minimum. Its phonon energy is from the cell's curvature along Q about that minimum, and its Huang–Rhys factor counts the phonons in its relaxation. A barrier on the curves is the least classical energy at which the two states meet, with the carrier at its band's edge. Tunnelling or a crossing off the line can make a real activation energy far lower, and a repulsive centre's field adds to it. Marcus's is (released − λ)²/4λ, for the mean relaxation energy λ, where the two are within twofold. A capture is inverted if it releases more than the final charge's relaxation energy. Light's energies are vertical ones, between the level and that band's edge. They're given where they lie in the gap and both charges keep the carrier on the defect, and don't show that it glows. A width is at half height, for a Gaussian. It takes one vibration along the line for all those in the cell, and so is narrower than they would give wherever soft and stiff ones both take part. A cross-section is for direct capture by many phonons alone, into one final structure, and is the coefficient over √(3kT/m), with the density-of-states mass. It leaves out capture through excited or hydrogen-like states, other vibrations, Auger capture and light, so a real one can be far larger. The carrier is taken to be in its band, though many oxides trap holes by themselves. A host's atom between the sites, with an empty site beside it, has sometimes just swung aside by about 1 Å, with its bonds whole. A small v is a vacancy.", "notes_with_values_in_HSE06_unless_they_name_another_method": ["Some of these results are doubtful; see the notes after them."], "band_gap_eV": {"HSE06": 5.58, "DD-r²SCAN": 7.82, "HISS": 6.91, "r²SCAN": 4.22}, "level_above_valence_band_eV": {"HSE06": 1.78, "DD-r²SCAN": 3.15, "HISS": 2.51, "r²SCAN": 0.98}, "distance_between_the_minima_u½Å": {"HSE06": 8.63, "DD-r²SCAN": 9.02, "HISS": 8.98, "r²SCAN": 7.99}, "longest_move_of_an_atom_Å": {"HSE06": 0.75, "DD-r²SCAN": 0.8, "HISS": 0.79, "r²SCAN": 0.64}, "part_of_each_relaxation_energy_from_ions_beyond_the_cell_eV": 0.29, "states": [{"charge": 0, "net_spin_μB": 1, "structure_in_HSE06": "One Y lies 0.92 Å from a 4-fold site of Ge, with 6 O at 2.04 to 3.07 Å.", "relaxation_energy_eV": {"HSE06": 1.06, "DD-r²SCAN": 1.52, "HISS": 1.51, "r²SCAN": 0.6}, "phonon_energy_meV": {"HSE06": 16, "DD-r²SCAN": 17, "HISS": 17, "r²SCAN": 13}, "Huang_Rhys_factor": {"HSE06": 52.0, "DD-r²SCAN": 77.0, "HISS": 77.0, "r²SCAN": 27.0}}, {"charge": -1, "net_spin_μB": 0, "structure_in_HSE06": "One Y lies on a 4-fold site of Ge, with 4 O at 2.09 to 2.10 Å.", "relaxation_energy_eV": {"HSE06": 1.95, "DD-r²SCAN": 2.17, "HISS": 2.15, "r²SCAN": 1.43}, "phonon_energy_meV": {"HSE06": 20, "DD-r²SCAN": 21, "HISS": 21, "r²SCAN": 16}, "Huang_Rhys_factor": {"HSE06": 88.0, "DD-r²SCAN": 94.0, "HISS": 94.0, "r²SCAN": 76.0}}], "electron_capture": {"reaction": "Y_Ge(0) + e⁻ → Y_Ge(-1)", "centre": "neutral", "energy_released_eV": {"HSE06": 3.8, "DD-r²SCAN": 4.68, "HISS": 4.4, "r²SCAN": 3.24}, "Marcus's_barrier_eV": {"HSE06": 0.88, "DD-r²SCAN": 1.09, "HISS": 0.9}, "emitted_light_eV": {"HSE06": 1.85, "DD-r²SCAN": 2.51, "HISS": 2.25, "r²SCAN": 1.8}, "its_width_at_0_K_eV": {"HSE06": 0.47, "DD-r²SCAN": 0.47, "HISS": 0.47, "r²SCAN": 0.45}, "absorbed_light_that_frees_the_carrier_eV": {"HSE06": 4.87, "DD-r²SCAN": 6.2, "HISS": 5.91, "r²SCAN": 3.83}, "doubts_on_the_cross_section": "The coupling along the line is very weak, as it is where symmetry forbids it, so other vibrations, or a band just past the edge, may carry the capture.", "direct_multiphonon_cross_section_at_300_K_cm²": {"HSE06": "under 1e-24", "DD-r²SCAN": "under 1e-24", "HISS": "under 1e-24", "r²SCAN": "under 1e-24"}, "in_HSE06": {"coupling_eV_per_u½Å": 0.0012, "coupling_taken_at": "Y_Ge(0)", "Sommerfeld_factor_at_300_K": 1.0}}, "hole_capture": {"reaction": "Y_Ge(-1) + h⁺ → Y_Ge(0)", "centre": "attractive", "energy_released_eV": {"HSE06": 1.78, "DD-r²SCAN": 3.15, "HISS": 2.51, "r²SCAN": 0.98}, "barrier_rests_on_an_extended_curve_in": "HSE06, DD-r²SCAN, HISS and r²SCAN", "barrier_on_the_curves_eV": {"HSE06": "0.1 to 0.4, by where the extension begins"}, "Marcus's_barrier_eV": {"HSE06": 0.01, "DD-r²SCAN": 0.23, "HISS": 0.06}, "emitted_light_eV": {"HSE06": 0.72, "DD-r²SCAN": 1.63, "HISS": 1.0, "r²SCAN": 0.38}, "its_width_at_0_K_eV": {"DD-r²SCAN": 0.46, "HISS": 0.45}, "absorbed_light_that_frees_the_carrier_eV": {"HSE06": 3.73, "DD-r²SCAN": 5.31, "HISS": 4.67, "r²SCAN": 2.41}, "doubts_on_the_cross_section": "An attractive centre often captures much faster through its hydrogen-like states. A value over 4.2e-15 cm² passes what s-wave scattering allows at 300 K, so it only shows that the capture is very fast.", "direct_multiphonon_cross_section_at_300_K_cm²": {"DD-r²SCAN": 4.3e-20, "HISS": 4.4e-16, "r²SCAN": 7.8e-14}, "its_range_among_the_hybrids_in_decades": 4.0, "in_HSE06": {"coupling_eV_per_u½Å": 0.0047, "coupling_taken_at": "Y_Ge(0)", "Sommerfeld_factor_at_300_K": 57.0}}, "agreement_between_methods": {"the_level_lies": {"in the gap's lower half": "HSE06, DD-r²SCAN, HISS and r²SCAN"}, "the_lower_barrier_on_the_curves_is": {"the hole's": "DD-r²SCAN, HISS and r²SCAN"}, "the_electron's_capture_is": {"inverted": "HSE06, DD-r²SCAN, HISS and r²SCAN"}, "the_hole's_capture_is": {"inverted": "HSE06, DD-r²SCAN, HISS and r²SCAN"}, "range_of_λ_among_the_hybrids_as_percent_of_its_mean": 20}, "atoms_in_HSE06": {"orbital_that_takes_the_carrier": "By Löwdin's projections at x = 0.43 and one k-point, which can make like atoms differ, it has 80% on O4 (mostly p) and 7% on O3 (mostly p), and 1% on the half of the atoms that is furthest from the defect.", "bonds_and_near_distances_that_change_most_Å_from_0_to_-1": ["O6–Y1 3.066 → 3.972", "O5–Y1 2.514 → 3.307", "O4–Y1 2.479 → 2.096", "Ge2–O4 1.806 → 1.685", "O1–Y1 2.041 → 2.091", "Ge1–O5 1.794 → 1.752"], "columns": "atom | place at x = 0, in Å from the defect's middle | move to x = 1, in Å | moments at x = 0 and 1, in μB | Bader charges likewise", "nearest_atoms": ["Y1 | 0.00 0.00 0.00 | 0.51 -0.20 -0.52 | 0.00 0.00 | 2.28 2.26", "O1 | -0.70 1.36 -1.35 | 0.05 0.05 0.17 | 0.01 0.00 | -1.35 -1.34", "O2 | -0.55 -2.00 0.05 | -0.11 0.18 0.05 | 0.00 0.00 | -1.34 -1.34", "O3 | 1.83 0.22 0.97 | -0.06 -0.03 0.14 | 0.04 0.00 | -1.30 -1.33", "O5 | -0.91 1.57 1.74 | -0.06 0.04 0.09 | 0.00 0.00 | -1.34 -1.31", "O6 | -2.98 0.27 0.68 | -0.22 0.01 0.14 | 0.00 0.00 | -1.32 -1.30", "Ge1 | -0.06 2.21 3.18 | -0.05 0.02 0.04 | 0.00 0.00 | 2.58 2.59", "Ge2 | 2.34 -2.16 -2.38 | 0.07 0.03 -0.12 | 0.03 0.00 | 2.57 2.56"]}, "curves_in_HSE06": {"columns": "x | Q in u½Å | the cell's energy in eV above its own minimum, of Y_Ge(0) | of Y_Ge(-1). Brackets mark a point that the curve leaves out, as one charge's electrons are changing their state there or before it, and a dash one that wasn't obtained.", "points": ["-0.76 | -6.59 | 2.646 | 6.260", "-0.60 | -5.19 | 1.440 | 4.665", "-0.43 | -3.72 | 0.634 | 3.430", "-0.29 | -2.54 | 0.260 | 2.702", "0.00 | 0.00 | 0.000 | 1.655", "0.14 | 1.23 | 0.036 | 1.303", "0.29 | 2.46 | 0.120 | 0.998", "0.43 | 3.70 | 0.224 | 0.718", "0.57 | 4.93 | 0.338 | 0.456", "0.71 | 6.16 | 0.468 | 0.229", "0.86 | 7.39 | 0.619 | 0.064", "1.00 | 8.63 | (0.767) | 0.000", "1.22 | 10.50 | (0.945) | 0.185", "1.38 | 11.94 | – | 0.624", "1.56 | 13.46 | – | 1.415", "1.74 | 15.03 | – | 2.610"]}, "host_crystal": {"primitive_cell_Å": ["4.9873 0.0000 0.0000", "-2.4936 4.3191 0.0000", "0.0000 0.0000 5.6746"], "supercell_matrix": [[0, 1, -2], [2, -1, 0], [-3, -2, 0]], "nearest_image_Å": 12.4, "means_over_directions_in_r²SCAN": {"optical_permittivity": 2.95, "static_permittivity": 5.92, "mean_longitudinal_optical_phonon_meV": 88}, "masses_of_one_band_and_valley_in_HSE06": {"electron": {"density_of_states": 0.41, "harmonic_mean": 0.41}, "hole": {"density_of_states": 10.0, "harmonic_mean": 4.3}}}, "notes_on_the_results": {"notes_with_values_in_HSE06_unless_they_name_another_method": ["The search for starts, in HSE06 or r²SCAN, met a state well under its own lowest Y_Ge(0), at this charge or another, in which the host had rearranged further or another defect had formed. That state wasn't taken as a start.", "In HSE06 the range of the hole's barrier includes an extension from a point at which two orbitals seem to mix, which tends to be too high.", "In HSE06 the carrier changes its orbital on the defect between the minima. The curves keep to one orbital, so barriers beyond that change are less sure.", "In HSE06, DD-r²SCAN, HISS and r²SCAN an atom moves by over 0.6 Å, so one straight vibration describes the change only roughly."]}, "run_times": ["HSE06 relaxation and search for lower electronic states in our DFT code, 3 runs (126 atoms): 17 to 28 s each on one H100.", "HSE06 in our DFT code: both charges' relaxations, the points of both curves, and the searches for lower electronic states (126 atoms): 222 s on one H100.", "HSE06 relaxation of the perfect supercell, and band edges in the primitive cell, in our DFT code (126 atoms): 12 s on one H100.", "HSE06 electron–phonon couplings with the band edges in our DFT code (126 atoms): 119 s on one H100.", "DD-r²SCAN in our DFT code: both charges' relaxations, the points of both curves, and the searches for lower electronic states (126 atoms): 366 s on one H100.", "DD-r²SCAN relaxation of the perfect supercell, and band edges in the primitive cell, in our DFT code (126 atoms): 15 s on one H100.", "HISS in our DFT code: both charges' relaxations, the points of both curves, and the searches for lower electronic states (126 atoms): 299 s on one H100.", "HISS relaxation of the perfect supercell, and band edges in the primitive cell, in our DFT code (126 atoms): 29 s on one H100.", "r²SCAN in our DFT code: both charges' relaxations, the points of both curves, and the searches for lower electronic states (126 atoms): 793 s on 32 vCPUs (AMD EPYC 9755).", "r²SCAN relaxation of the perfect supercell, and band edges in the primitive cell, in our DFT code (126 atoms): 13 s on 32 vCPUs (AMD EPYC)."]}